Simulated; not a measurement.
{"formula": "ScPd2Sb", "space_group": "I4/mmm", "property": "plasma frequency and Fermi velocity", "method": {"name": "r²SCAN", "program": "The DFT code and BoltzTraP2 26.3.1", "known_error": "In our tests on 28 metals, its plasma frequencies missed the measured ones by 13% in the median and were mostly too high, most of all in the magnets Fe and FeSn, at 1.7 and 2.6 times the measured."}, "notes": ["BoltzTraP2 interpolated the bands from 625 irreducible k-points. The sums over the Fermi surface are at 300 K, without spin–orbit coupling. The plasma frequency is Drude's, unscreened. All electrons are taken to have one mean free path λ, which isn't calculated. Correlations that make electrons heavier are left out."], "structure": {"cell": {"a": 4.313, "c": 7.613}, "sites": [["Sc", "2a", 0, 0, 0], ["Pd", "4d", 0, 0.5, 0.25], ["Sb", "2b", 0, 0, 0.5]], "relaxed_in": "r²SCAN", "starting_structure": "a calculated one from the Alexandria database"}, "values": {"plasma_frequency_eV": 1.85, "rms_fermi_velocity_1e5_m_per_s": 3.41, "resistivity_times_mean_free_path_1e-16_ohm_m2": 56.5, "lowest_plasma_frequency_eV": 1.81, "highest_plasma_frequency_eV": 1.92, "resistivity_times_mean_free_path_along_best_axis_1e-16_ohm_m2": 56.3, "resistivity_times_mean_free_path_along_worst_axis_1e-16_ohm_m2": 57.0}, "ground_state": {"method": "r²SCAN", "program": "dft", "energy_above_hull_meV_per_atom": 91, "magnetic_order": "none"}, "notes_on_the_results": {"notes": ["The plasma frequency is 1.81 eV in the ab plane and 1.92 along c, with a root mean square of 1.85. On their own k-mesh, these sums have 0.20 states per eV and atom at the Fermi level.", "The resistivity times λ is 56.3 × 10⁻¹⁶ Ω m² in the ab plane and 57.0 along c, with a harmonic mean of 56.5."]}, "run_times": {"this_property": ["r²SCAN single point with band energies, 5 runs (4 atoms, 600 k-points): from 15 s (bands at 100 k-points) to 23 s (bands at 288 k-points) on 4 vCPUs (Intel Xeon), summing to 92 s.", "BoltzTraP2, band interpolation and Boltzmann transport, 3 runs (4 atoms, 4 bands): from 3 s (100 irreducible k-points) to 7 s (625 irreducible k-points) on 4 vCPUs (AMD EPYC), summing to 14 s.", "Together these used 7.1 vCPU-minutes."]}}